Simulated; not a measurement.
{"formula": "Ba3(AsO4)2", "space_group": "R-3m", "property": "Seebeck coefficient against doping and temperature", "of": {"carriers": "electrons"}, "method": {"name": "Boltzmann equation at a constant relaxation time, on r²SCAN's bands with spin–orbit coupling", "program": "The DFT code and BoltzTraP2 26.3.1"}, "notes": ["BoltzTraP2 interpolated the bands from 71 k-points that symmetry leaves distinct, and misses further points near the edges by about 1 meV.", "Each mass is that of one parabolic band with as many electrons and the same conductivity or Seebeck coefficient.", "The values without an axis are for grains of all orientations side by side.", "While one sign of carrier conducts, the coefficient depends on how the relaxation time changes with energy, and not on its length. The second set of values has scattering in proportion to the density of states, which in doped crystals missed measurements by more, nearly always falling short, and sometimes had the wrong sign.", "The highest power factor is sought among the dopings of 10¹⁷ to 10²¹ per cm³ that give the coefficient the carriers' own sign, and leave the Fermi level within 0.5 eV of the gap.", "Doping only moves the Fermi level in the static crystal's bands, which is crude at 10²¹ per cm³. Phonon drag and polarons are left out, and whether the crystal can be so doped or so heated isn't calculated.", "The remaining notes are on the crystal's structure and ground state.", "The gap in r²SCAN is typically 20 to 30% too narrow, by our tests."], "caution": "Some of these results are doubtful; see the notes after them.", "values": {"net_doping_per_cm3": [1e+18, 1e+19, 1e+20, 1e+21], "seebeck_coefficient_microvolt_per_K": {"300 K": [-386, -197, -61, null], "600 K": [-477, -282, -113, null], "900 K": [-530, -334, -153, null]}, "seebeck_coefficient_with_scattering_by_density_of_states_microvolt_per_K": {"300 K": [-336, -154, -37, null], "600 K": [-426, -233, -74, null], "900 K": [-477, -281, -105, null]}, "seebeck_coefficient_by_axis_microvolt_per_K": {"a": {"300 K": [-386, -197, -61, null], "600 K": [-477, -282, -113, null], "900 K": [-531, -334, -154, null]}, "c": {"300 K": [-386, -197, -62, null], "600 K": [-477, -282, -114, null], "900 K": [-530, -334, -151, null]}}, "conductivity_over_relaxation_time_1e18_per_ohm_m_s": {"300 K": [0.063, 0.63, 5.8, null], "600 K": [0.061, 0.6, 5.7, null], "900 K": [0.058, 0.57, 5.4, null]}, "conductivity_over_relaxation_time_by_axis_1e18_per_ohm_m_s": {"a": {"300 K": [0.059, 0.59, 5.5, null], "600 K": [0.057, 0.56, 5.3, null], "900 K": [0.054, 0.54, 5.1, null]}, "c": {"300 K": [0.071, 0.71, 6.6, null], "600 K": [0.068, 0.68, 6.4, null], "900 K": [0.065, 0.65, 6.1, null]}}, "fermi_level_above_the_conduction_band_bottom_eV": {"300 K": [-0.05, 0.02, 0.17, null], "600 K": [-0.16, -0.03, 0.16, null], "900 K": [-0.29, -0.1, 0.13, null]}, "conductivity_mass_in_electron_masses": {"300 K": [0.44, 0.45, 0.48, null], "600 K": [0.46, 0.47, 0.5, null], "900 K": [0.49, 0.49, 0.52, null]}, "seebeck_mass_in_electron_masses": {"300 K": [0.43, 0.43, 0.45, null], "600 K": [0.44, 0.44, 0.45, null], "900 K": [0.44, 0.45, 0.45, null]}, "highest_power_factor_over_relaxation_time_1e10_W_per_m_K2_s": {"300 K": 2.7, "600 K": 7.4, "900 K": 13}, "doping_at_that_power_factor_per_cm3": {"300 K": 3e+19, "600 K": 7e+19, "900 K": 1e+20}, "seebeck_coefficient_at_that_power_factor_microvolt_per_K": {"300 K": -129, "600 K": -134, "900 K": -145}, "gap_of_these_bands_eV": 5.15}, "structure": {"cell": {"a": 5.783, "c": 21.291}, "sites": [["Ba", "3a", 0, 0, 0], ["Ba", "6c", 0, 0, 0.2061], ["As", "6c", 0, 0, 0.4071], ["O", "6c", 0, 0, 0.3279], ["O", "18h", 0.1595, 0.8405, 0.5659]], "relaxed_in": "r²SCAN", "starting_structure": "a measured one from the Crystallography Open Database"}, "ground_state": {"method": "r²SCAN", "program": "dft", "energy_above_hull_meV_per_atom": 0, "magnetic_order": "none"}, "notes_on_the_results": {"notes": ["The bands have a gap of 5.15 eV, against a gap of 5.17 eV without spin–orbit coupling.", "Within 0.3 eV of their bottom, the conduction bands have minima at Γ (one valley).", "A null Seebeck coefficient at one doping is where the Fermi level would lie over 0.5 eV beyond the gap, which wasn't calculated."], "on_the_method": {"known_error": "In our only tests with gaps over 1 eV in r²SCAN, on three oxides and TiCoSb, whose gaps reach 2.2 eV, it fell short of all 14 measured coefficients, typically by a third."}}, "run_times": {"this_property": ["r²SCAN+SOC single point with band energies, 3 runs (13 atoms, 4×4×4 k-mesh): from 9 s (bands at 19 k-points) to 24 s (bands at 64 k-points) on 16 vCPUs (AMD EPYC), summing to 47 s.", "BoltzTraP2, band interpolation and Boltzmann transport (13 atoms, 15 bands, 71 irreducible k-points): 5 s on 4 vCPUs (AMD EPYC).", "BoltzTraP2, band interpolation and search for valleys (13 atoms, 15 bands, 71 irreducible k-points): 2 s on 4 vCPUs (AMD EPYC).", "Together these used 13 vCPU-minutes."]}}